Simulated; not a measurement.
{"formula": "ScTa4Mn5", "space_group": "P4/mmm", "property": "magnetocrystalline anisotropy and orbital moments", "method": {"name": "r²SCAN with spin–orbit coupling, in the projected form, by second variation, summed by tetrahedra", "program": "dft", "known_error": "On 20 ferromagnetic metals in our tests, given their measured structures and orders, it had the measured easy direction for 16 and the anisotropy constant within a factor of two for 10, but another order can reverse its sign. r²SCAN has no unique form for spins that can tilt. On 60 random magnets with small cells, in the DFT code but with smearing, older PAW data and coarser k-meshes, the spin–orbit part in its multicollinear form, which we trust less, differed from the projected form's by a median of 21%, and had the other sign for 6. In the projected form, second variation came within 10% of self-consistent runs for 56 of the 58 of those that had both."}, "notes": ["With so heavy an element, second variation can be a third off a self-consistent result.", "The anisotropy is for 0 K, and includes the dipolar energy. We haven't tested the orbital moments against measurements.", "An element's sites are numbered as they come in the structure.", "The remaining notes are on the crystal's structure and ground state.", "r²SCAN can give a metal moments that are too large, or that the real one lacks, and can choose the wrong order.", "r²SCAN's large moments on Mn made several metals' volumes over 5% too large in our tests."], "structure": {"cell": {"a": 3.056, "c": 16.392}, "sites": [["Sc", "1a", 0, 0, 0], ["Ta", "2g", 0, 0, 0.2221], ["Ta", "2g", 0, 0, 0.4076], ["Mn", "1d", 0.5, 0.5, 0.5], ["Mn", "2h", 0.5, 0.5, 0.1223], ["Mn", "2h", 0.5, 0.5, 0.3139]], "relaxed_in": "r²SCAN", "starting_structure": "a calculated one from the Alexandria database"}, "values": {"anisotropy_constant_MJ_per_m3": -4.02, "anisotropy_energy_meV_per_magnetic_atom": -1.9, "easy_plane_at_right_angles_to": "c", "direction_is_clear_of_the_k_point_error": true, "field_that_turns_it_out_of_the_plane_T": 27, "spin_magnetisation_T": 0.37, "orbital_moments_μB": {"spins along c": {"Sc": 0.015, "Ta1": -0.029, "Mn1": -0.002, "Mn2": 0.005, "Mn3": 0.003}, "spins along a": {"Sc": 0.014, "Ta1": -0.025, "Mn1": -0.001, "Mn2": 0.005, "Mn3": 0.007}}}, "ground_state": {"method": "r²SCAN", "program": "dft", "energy_above_hull_meV_per_atom": 75, "magnetic_order": "ferromagnetic"}, "notes_on_the_results": {"notes": ["Spin–orbit coupling is added to the collinear state by second variation. In r²SCAN the spin moments within atomic spheres are Sc −0.47, Ta1 −0.33, Mn2 3.30, Mn3 0.04 μB. The magnetic atoms are taken to be those of Mn2.", "The spins lie in the plane at right angles to c. Along c they cost 1.92 meV per magnetic atom more, so K = −4.02 MJ/m³, to within about 0.08 from the k-points and how they are summed.", "In meV per magnetic atom, the energy along a less that along c is made of −1.80 from spin–orbit coupling in second variation with smearing, −0.04 from removing the smearing and −0.08 from the dipolar fields between the atoms (without a sample's shape). Half the change in each element's spin–orbit energy is Sc +0.02, Ta −1.64, Mn −0.08. That splits what two elements cause together equally between them, and would add up to the first part if second order were exact.", "Orbital moments are means over a site's atoms, projected on orthogonalised (Löwdin) atomic orbitals, in second variation, and positive where parallel to the atom's spin.", "As a magnet it has no easy axis, and so no magnetic hardness.", "The dipolar part is summed over the spin density of the run without spin–orbit coupling. It leaves out each atom's field on itself, taking an atom to be all the points that lie nearest to it.", "In its projected form, r²SCAN sees the spin density only along the direction that is being tested, so a tilt of the spins away from that direction has no exchange field.", "The finest k-mesh has 7,776 points. The directions' energies are summed on it by tetrahedra, which have no smearing but converge more slowly with the k-mesh. The density, the spin and orbital moments and the elements' shares have a Gaussian smearing of 0.1 eV. The PAW data and the cutoff, of 528 eV, are the defaults of the DFT code."]}, "run_times": {"this_property": ["r²SCAN single point (10 atoms, 288 k-points, spin-polarised): 30 s on 4 vCPUs (Intel Xeon).", "NumPy and SciPy, dipolar sum over the spin density: 5 s on 4 vCPUs (Intel Xeon).", "r²SCAN single point with force-theorem magnetic anisotropy, continued from the converged state, 2 runs (10 atoms, 288 k-points, spin-polarised): 4.0 min (2,304-point k-mesh for the non-self-consistent bands) and 8.5 min (7,776-point k-mesh for the non-self-consistent bands) on 4 vCPUs (Intel Xeon).", "Together these used 53 vCPU-minutes."]}}